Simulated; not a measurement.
{"formula": "Mn2Ge", "space_group": "I4/mmm", "property": "Bader charges", "method": {"name": "r²SCAN, with Bader's analysis of the density", "program": "our DFT code", "known_error": "In our tests on over 100 crystals, our DFT code's and VASP's mean charges of an element differed by 0.01 e in the median, and by about 0.3 e at most, in perchlorates, where our DFT code's match a calculation with all the electrons."}, "notes": ["Sites are numbered by element in the order of the structure's list, and are given only where an element's atoms differ by 0.05 e or more.", "A Bader charge is not an oxidation state: in a salt it's usually smaller, and in an alloy it also counts how the atoms share the space.", "Our own script averages the atoms' charges, and gives any maximum of the density on a bond between two like atoms of a non-metal or metalloid to those atoms.", "Electrons between the atoms, as in an electride, count as an atom's unless the density has a maximum there.", "The remaining notes are on the crystal's structure and ground state.", "r²SCAN can give a metal moments that are too large, or that the real one lacks, and can choose the wrong order.", "r²SCAN's large moments on Mn made several metals' volumes over 5% too large in our tests."], "caution": "The crystal's structure or ground state is in some doubt; see the notes after the results.", "structure": {"cell": {"a": 3.724, "c": 12.814}, "sites": [["Mn", "4c", 0, 0.5, 0], ["Mn", "4e", 0, 0, 0.1666], ["Ge", "4e", 0, 0, 0.3649]], "relaxed_in": "r²SCAN", "starting_structure": "a calculated one from the Alexandria database"}, "values": {"mean_charges_e": {"Mn": 0.47, "Ge": -0.95}, "charges_of_unlike_sites_e": {"Mn1": 0.28, "Mn2": 0.67}, "mean_basin_volumes_Å3": {"Mn": 12.4, "Ge": 19.5}}, "ground_state": {"method": "r²SCAN", "program": "our DFT code", "energy_above_hull_meV_per_atom": 25, "magnetic_order": "ferrimagnetic"}, "notes_on_the_results": {"notes": ["The remaining notes are on the crystal's structure and ground state.", "Another structure of this formula, one built by analogy with a form of Ni₂Ge, in space group Pnma, lies 11 meV per atom below the crystal.", "In its magnetic order, a distortion shifts atoms by up to 0.02 Å, which is averaged out in the structure that is given."]}, "run_times": {"this_property": ["Our DFT code, r²SCAN single point with Bader charges (6 atoms, 1,024 k-points, spin-polarised): 1.8 min on 4 vCPUs (AMD EPYC)."]}}